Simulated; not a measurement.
{"formula": "SrCa4Rh", "space_group": "Immm", "property": "relaxed structure and formation energy", "method": {"name": "r²SCAN", "program": "dft", "known_error": "On alloys and other crystals with few anions or none in our tests, it missed measured formation enthalpies by 0.05 eV per atom and volumes by 1.5% on average. Its competing phases and elements may have used any of our builds. Put on one zero, their energies agreed within 0.13 meV per atom in nine of ten, but about one magnetic run in fifty ended in another state."}, "notes": ["A learned potential took the relaxation's first steps, and DFT finished it. No distortion of lower symmetry was looked for, except any that an order of spins or orbitals brings, so the crystal may be unstable against one.", "The hull is built from a list of measured and predicted phases of these elements, in the same method. Most of those were relaxed by a learned potential and then loosely by DFT, which in a few left the potential's cell as it was.", "In our tests the cohesive energies of 22 transition metals missed by 0.4 eV per atom on average, and a compound carries its elements' errors in proportion.", "The states at the Fermi level are averaged over about 0.1 eV.", "A label such as Ca1 counts that element's sites, in the structure's order.", "The formation energy is relative to fcc Sr (ferromagnetic in r²SCAN, unlike the real metal; the moments lower that metal by about 8 meV per Sr atom), fcc Ca and fcc Rh.", "Our list of phases has no other structure of this formula, so none was compared."], "caution": "Some of these results are doubtful; see the notes after them.", "values": {"formation_energy_eV_per_atom": -0.17, "energy_above_hull_meV_per_atom": 39, "cohesive_energy_eV_per_atom": 2.77, "band_gap_eV": 0.0, "states_at_fermi_level_per_eV_per_atom": 0.77, "unenhanced_sommerfeld_coefficient_mJ_per_K2_per_mol_of_atoms": 1.81, "density_g_per_cm3": 2.55, "volume_Å3_per_atom": 38.15, "magnetic_order": "none", "dimensions_of_bonding": 3, "is_polar": false, "nearest_neighbours_Å": {"Ca–Rh": 2.82, "Sr–Ca": 4.0}, "neighbours": {"Sr": "12 Ca at 4.00 to 4.27 Å [distorted anticuboctahedron]", "Ca1": "2 Rh at 2.82 Å (77° apart), 7 Ca (2 at 3.45, 1 at 3.53 and 4 at 3.68 Å) and 2 Sr at 4.08 Å", "Ca2": "2 Rh at 3.18 Å, 6 Ca (2 at 3.45 and 4 at 3.83 Å) and 4 Sr (2 at 4.11 and 2 at 4.15 Å)", "Ca3": "2 Rh at 2.98 Å (59° apart), 7 Ca at 3.54 to 4.15 Å and 3 Sr (1 at 4.00 and 2 at 4.27 Å)", "Rh": "8 Ca (2 at 2.82, 4 at 2.98 and 2 at 3.18 Å) and 1 Rh at 2.92 Å"}, "lowest_mixture_of_other_formulas": [{"formula": "Ca5Rh", "space_group": "Pnma", "share_of_atoms": 0.5, "formation_energy_eV_per_atom": -0.215, "structure_is_from": "the Materials Project"}, {"formula": "Ca3Rh", "space_group": "Pnma", "share_of_atoms": 0.333, "formation_energy_eV_per_atom": -0.305, "structure_is_by_analogy": true}, {"formula": "Sr", "share_of_atoms": 0.167}], "energy_above_that_mixture_meV_per_atom": 39}, "structure": {"cell": {"a": 6.415, "b": 7.959, "c": 17.934}, "sites": [["Sr", "4i", 0, 0, 0.2054], ["Ca", "4g", 0, 0.2218, 0], ["Ca", "4j", 0.5, 0, 0.3521], ["Ca", "8l", 0, 0.2395, 0.4014], ["Rh", "4f", 0.2724, 0.5, 0]], "relaxed_in": "r²SCAN", "before_relaxation": {"source": "a calculated one from the Alexandria database", "space_group": "Immm", "cell": {"a": 6.392, "b": 8.001, "c": 17.64}, "sites": [["Sr", "4i", 0, 0, 0.204], ["Ca", "4g", 0, 0.2193, 0], ["Ca", "4j", 0.5, 0, 0.35], ["Ca", "8l", 0, 0.2399, 0.3994], ["Rh", "4f", 0.2694, 0.5, 0]]}}, "notes_on_the_results": {"notes": ["In a separate calculation of its elastic constants at 0 K, a strain lowered the structure's energy, so it came out mechanically unstable. These values are for it undistorted.", "No lower state came from starting with parallel or opposed spins."]}, "run_times": {"relaxation_and_ground_state": ["The learned potential PET-MAD, first guess at the structure, which DFT may not use (12 atoms): 12 s on 4 vCPUs (AMD EPYC).", "r²SCAN single point, 4 runs (12 atoms): from 15 s (72 k-points, light settings) to 64 s (72 k-points, spin-polarised, light settings) on 4 vCPUs (AMD EPYC), summing to 2.8 min.", "r²SCAN single point, 4 runs (24 atoms, 36 k-points, spin-polarised, light settings): 16 to 27 s each on 16 vCPUs (AMD EPYC), summing to 92 s.", "r²SCAN relaxation, 2 runs (12 atoms): 16 s (200 k-points, 4 steps) and 20 s (96 k-points, 6 steps) on 16 vCPUs (AMD EPYC).", "r²SCAN single point with band energies (12 atoms, 120 k-points, bands at 108 k-points): 17 s on 16 vCPUs (AMD EPYC).", "Together these used 51 vCPU-minutes."]}}